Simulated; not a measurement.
{"fragment": "SiH3CH3", "formula": "SiCH6", "covered_by": "CH3*, 6 in the cell, or 5.2 a nm²", "face": "NiSi₂(111)", "about": "Part of a network of reactions for the thermal atomic layer deposition of NiSi2 on itself. The slab was cut from the crystal at rev-vdW-DF2's lattice (a = 5.437 Å), and is 10.9 Å thick, with its lowest 50% of atoms held and Si outermost. In rev-vdW-DF2 it had the lowest surface energy of 18 endings of 9 low-index faces that aren't polar, each in its smallest cell, at chemical potentials midway between those of the film's equilibria with its two neighbouring solids. In rev-vdW-DF2's tests of this slab with Cl, CO and an adatom, a finer k-mesh than the energies' moved an energy of adsorption by up to 0.02 eV (2.5%), a wider cell (where the site was the same) by 0.009 eV (1.1%), and more held layers by 0.01 eV (1.2%), where the percentages are of those energies' mean size.", "method": "Plane-wave PAW DFT in our DFT code. rev-vdW-DF2 made the structures and vibrations, from starts that learned potentials proposed, and r²SCAN+rVV10, optB88-vdW and RPBE are single points on those structures. optB88-vdW is close kin to rev-vdW-DF2, so their agreement shows little. RPBE has no dispersion, so it binds large fragments too weakly, to the slab and to each other. A star marks what is adsorbed. Energies are electronic, with no zero-point energy unless they say so. PET-MAD ran with D3 dispersion. The slab is Ni36Si72, with its lowest 54 atoms held, in a cell of 1.15 nm² by 30 Å, with a dipole correction. Its k-mesh is 2×2 shifted for structures and 3×3 shifted for energies, which are extrapolated from a Gaussian smearing of 0.2 eV. Each energy had a search for lower electronic states. rev-vdW-DF2's also tested for a magnet, and the other methods have spin only where it found one. In a bond or a structure the slab's atoms are marked (s) and the layer's (l), and z is from the slab's highest atom under the layer alone. Atoms count as bonded within 1.22 times the sum of their covalent radii plus 0.1 Å, and hollows of different stacking aren't told apart. Wavenumbers are with the slab held still, so by the reduced mass the stretch of a bond to one of its atoms is too low, by up to about half where that atom is much the lighter. The layer is held still too, so the stretch of a heavy atom's bond to one of its light atoms can be several times too low. The layer's copies are spectators, and whatever the equation names is added to them. Every structure has that same count, which stay whole on the slab but are arranged anew, and its energy is taken against the layer alone, as its own search arranged it, which needn't be the lowest way. What is added can squeeze the spectators into the rest of a small cell, which can cost more than on a wide face at this coverage. Only a metal atom that is added, bare or in a complex, may bond to spectators, and not if one of its ligands is their like. Any other bond to one counts as another species, and so as another step. Whether such a layer would form, or last at a process's temperature, isn't tested here.", "the_layer_alone_in_rev-vdW-DF2": {"copies_by_their_bonds": {"C to 1 Si": 6}}, "known_errors": ["Against 9 binding energies of H, O and small molecules on Ru, Rh and Ir, derived from measurements, the mean absolute error was 0.33 eV (29% of the mean size) in rev-vdW-DF2, 0.49 (43%) in r²SCAN+rVV10, 0.33 (29%) in optB88-vdW and 0.29 (25%) in RPBE. In rev-vdW-DF2, all of them were too strong. RPBE's error is mostly that of NH₃ and two alkanes, which it binds too weakly or not at all. In rev-vdW-DF2, 7 differences between them of over 0.2 eV (0.61 on average) were 25% off, and 100% had the right sign. So rev-vdW-DF2 missed our pass mark (0.2 eV and 25%, with differences under 50% off and 85% right in sign). Trends between faces are barely tested. No measured case had a halogen, a precursor or a large ligand, or was on Mo or a compound.", "That check is of clean faces. Among spectators only two values were checked, water's binding among O on Ru and CO's barrier to burning among O on Rh (with 0.44 of a layer, against the measured 0.5), and the mean absolute error was 0.18 eV (20% of the mean size) in rev-vdW-DF2, 0.33 (37%) in r²SCAN+rVV10, 0.18 (21%) in optB88-vdW and 0.27 (30%) in RPBE. These are too few for a pass.", "A lower arrangement may exist. A fragment that is no step's reactant has seldom had such a start.", "Of 161 random states and tops on covered faces, a search twice as long from another seed found one lower by over 0.1 eV for 29 (18%), by 1.12 eV at most, and only a higher one for 25. It found one for 1 of the 2 that had none.", "In 14 random cases with no spin in the narrower cells, VASP's r²SCAN+rVV10 gave the saddles' heights over their two ends within 0.008 eV of this program's on average (1.0% of their mean size), and 0.04 eV at worst."], "search": "The learned potential PET-MAD relaxed 56 starts, and then 32 changes to the lowest. The starts brought the free molecule down onto the layer or into a hole in it, or took its poses from the clean face, so a lower form may lie behind a barrier. Another learned potential relaxed the lowest again. DFT relaxed 4 of the proposed structures.", "reaction": "SiH3CH3(g) → SiH3CH3*", "its_energy_eV": {"covered": {"rev-vdW-DF2": -0.27, "r²SCAN+rVV10": -0.3, "optB88-vdW": -0.37, "RPBE": 0.28, "range": "0.65 eV, 213% of their mean size (0.10 eV without RPBE)", "signs": "differ, but only by RPBE's"}, "clean": {"rev-vdW-DF2": -0.28, "r²SCAN+rVV10": -0.28, "optB88-vdW": -0.35, "RPBE": 0.14}}, "rise_from_the_clean_face_eV": {"rev-vdW-DF2": 0.0, "r²SCAN+rVV10": -0.02, "optB88-vdW": -0.03, "RPBE": 0.14, "range": "0.17 eV, of values near zero (0.03 eV without RPBE)", "signs": "too near zero to tell"}, "in_rev-vdW-DF2": {"bonded": "it lies clear of the slab", "bonded_on_the_clean_face": "no bond to the slab", "bonds_to_the_slab_Å": "none, and the nearest contact is 3.15 Å", "own_bonds_Å": {"C1–H2": 1.1, "C1–H3": 1.1, "C1–H4": 1.1, "C1–Si5": 1.88, "Si5–H6": 1.5, "Si5–H7": 1.5, "Si5–H8": 1.49}, "bader_charge_e": -0.02, "bader_charges_e": {"C1": -0.72, "H2": 0.01, "H3": 0.02, "H4": 0.01, "Si5": 2.66, "H6": -0.67, "H7": -0.67, "H8": -0.67}, "work_function_eV": {"the_layer_alone": 4.17, "with_it": 4.18}, "wavenumbers_cm-1": "31 49 61 71 87 95 228 507 515 681 856 857 911 921 927 1239 1407 1414 2148 2148 2163 2935 3007 3020", "to_the_nearest_spectators_Å": ["H7–H(l) 2.39", "H8–H(l) 2.56", "C1–H(l) 2.92"], "structure_Å": "C1 0.00 0.00 3.80; H2 -1.00 0.01 4.27; H3 -0.12 -0.23 2.73; H4 0.58 -0.81 4.27; Si5 0.86 1.65 4.04; H6 1.03 1.95 5.50; H7 2.21 1.67 3.40; H8 0.05 2.76 3.44; H(l) 2.76 -0.31 2.18; H(l) -0.03 5.04 2.28; H(l) -2.10 1.36 2.30"}, "run_times": ["a search for a fragment's layers with the learned potential PET-MAD (180 atoms): 7,710 s on 16 vCPUs (AMD EPYC).", "anneals by molecular dynamics, and relaxations with a learned potential, and not DFT (132 atoms): 97 s on one shared H100.", "relaxations with a learned potential, and not DFT, 2 runs (132 to 140 atoms): 1 s each on one shared H100.", "rev-vdW-DF2 relaxation of a slab in our DFT code, 7 runs (132 to 140 atoms): 87 to 186 s each on 16 vCPUs (AMD EPYC).", "rev-vdW-DF2 single point on a slab in our DFT code, with a search for lower electronic states, 4 runs (132 to 140 atoms): 112 to 909 s each on 16 vCPUs (AMD EPYC, Intel Xeon).", "a search for a fragment's poses with the learned potential PET-MAD (116 atoms): 370 s on 16 vCPUs (AMD EPYC).", "a search for a fragment's poses among spectators with the learned potential PET-MAD (140 atoms): 439 s on 16 vCPUs (Intel Xeon).", "r²SCAN+rVV10 single point on a slab in our DFT code, with a search for lower electronic states, 2 runs (132 to 140 atoms): 209 to 295 s each on 16 vCPUs (AMD EPYC, Intel Xeon).", "optB88-vdW single point on a slab in our DFT code, with a search for lower electronic states, 2 runs (132 to 140 atoms): 116 to 144 s each on 16 vCPUs (Intel Xeon).", "RPBE single point on a slab in our DFT code, with a search for lower electronic states, 2 runs (132 to 140 atoms): 88 to 96 s each on 16 vCPUs (Intel Xeon).", "rev-vdW-DF2 force constants of an adsorbate by finite differences in our DFT code, 2 runs (140 atoms): 496 to 751 s each on 16 vCPUs (AMD EPYC, Intel Xeon)."]}